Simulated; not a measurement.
{"formula": "Nb3Sb(PO4)6", "space_group": "Pc", "property": "spin–orbit splittings at the band edges", "method": {"name": "r²SCAN with spin–orbit coupling", "program": "dft", "known_error": "In our tests on 11 semiconductors with no atom heavier than tellurium, r²SCAN's split-off energies were typically 5% under the measured ones (in Carrier and Wei, arXiv:cond-mat/0403409), while its gaps are usually too narrow, and its spin splittings have had only one test against measurement (Sakano et al., arXiv:1205.3005)."}, "notes": ["The bands, and so the gap, were made self-consistent with spin–orbit coupling, with no atom moved.", "Coordinates of k are in the reciprocal axes of the conventional cell.", "The remaining notes are on the crystal's structure and ground state.", "The gap in r²SCAN is typically 20 to 30% too narrow, by our tests."], "caution": "The crystal's structure or ground state is in some doubt; see the notes after the results.", "values": {"r²SCAN_gap_without_the_coupling_eV": 2.11, "r²SCAN_gap_with_the_coupling_eV": 2.08, "valence_top_at": "zone-boundary point k = (0.5, 0, 0)", "conduction_bottom_at": "near k = (0.08, 0, −0.5)", "valence_spin_splitting_meV": 0, "valence_spin_splitting_coefficient_α_eV_Å": "under 0.05", "conduction_spin_splitting_meV": 19, "conduction_spin_splitting_coefficient_α_eV_Å": 0.18}, "structure": {"cell": {"a": 8.658, "b": 8.936, "c": 14.926, "beta": 124.31}, "sites": [["Nb", "2a", 0, 0.2256, 0], ["Nb", "2a", 0.2252, 0.2089, 0.7304], ["Nb", "2a", 0.4997, 0.2787, 0.4984], ["Sb", "2a", 0.7313, 0.2773, 0.2354], ["P", "2a", 0.1272, 0.118, 0.4804], ["P", "2a", 0.3326, 0.363, 0.9717], ["P", "2a", 0.3773, 0.1402, 0.2588], ["P", "2a", 0.6195, 0.3426, 0.7623], ["P", "2a", 0.8225, 0.0017, 0.6031], ["P", "2a", 0.9066, 0.4877, 0.6142], ["O", "2a", -0.0212, 0.1182, 0.666], ["O", "2a", 0.0838, 0.3929, 0.6547], ["O", "2a", 0.1004, 0.0541, 0.9642], ["O", "2a", 0.1768, 0.3549, 0.9922], ["O", "2a", 0.2157, 0.1467, 0.6018], ["O", "2a", 0.1949, 0.1987, 0.1566], ["O", "2a", 0.2559, 0.282, 0.8628], ["O", "2a", 0.2751, 0.1656, 0.4587], ["O", "2a", 0.362, 0.4702, 0.4588], ["O", "2a", 0.3337, 0.0093, 0.7923], ["O", "2a", 0.4313, 0.2536, 0.3507], ["O", "2a", 0.47, 0.2852, 0.78], ["O", "2a", 0.512, 0.2908, 0.0597], ["O", "2a", 0.5302, 0.1232, 0.2404], ["O", "2a", 0.5652, 0.2941, 0.6489], ["O", "2a", 0.6374, 0.0882, 0.5367], ["O", "2a", 0.6343, 0.4921, 0.2774], ["O", "2a", 0.7313, 0.3872, 0.5439], ["O", "2a", 0.8023, 0.2578, 0.8469], ["O", "2a", 0.8299, 0.1011, 0.1849], ["O", "2a", 0.8483, 0.0819, 0.0218], ["O", "2a", 0.9101, 0.4419, 0.2063], ["O", "2a", 0.9016, 0.3942, 0.0362], ["O", "2a", 0.9475, 0.2012, 0.4116]], "relaxed_in": "r²SCAN", "starting_structure": "a calculated one from the Materials Project"}, "ground_state": {"method": "r²SCAN", "program": "dft", "energy_above_hull_meV_per_atom": 0, "magnetic_order": "none"}, "notes_on_the_results": {"notes": ["Without the coupling, neither edge is a threefold level that lies clear of the other bands, so no split-off energy is given.", "Spins at the valence edge: the band's two branches lie within 1 meV of each other. Near the zone-boundary point k = (0.5, 0, 0) they have no splitting that is linear in k, or one with a coefficient under 0.05 eV Å.", "Spins at the conduction edge: the band's two branches lie 19 meV apart. The edge lies 0.073 Å⁻¹ from the zone-boundary point k = (0, 0, 0.5), where time reversal makes them meet, and 3.6 meV lower than the band there. Near that point they part by 2αk, with a linear coefficient α of 0.18 eV Å roughly along [1 0 0], 0.06 roughly along [1 0 1], and next to nothing at right angles to both. The spins keep mostly to one axis, along [0 1 0]. Their component along it makes up 100% of their squared length, with each direction of k weighted by its splitting squared. But the spin–orbit field that splits the branches keeps less to one axis than the spins do, since they follow it more fully along some axes than along others. The field's share, which is the largest α² over the sum of α² along α's three principal axes, is 89%, and counts as the overall share. Rashba's pattern makes up 50% of the spins' squared length, with the same weights.", "The remaining notes are on the crystal's structure and ground state.", "The crystal's relaxation moved far from the starting structure."]}, "run_times": {"this_property": ["r²SCAN+SOC single point with band energies (68 atoms, 12 k-points, with a search for the band edges over many further k-points): 21 min on 16 vCPUs (Intel Xeon)."]}}